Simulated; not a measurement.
{"formula": "Na2MnCr2Se6", "space_group": "C2/m", "property": "orbital make-up of the electronic states", "method": {"name": "r²SCAN, with Löwdin's projections of the states", "program": "our DFT code", "known_error": "In our tests on 61 crystals, our DFT code and VASP agreed within 0.05 eV on a centre and 1 point on a share nine times in ten, but another choice of orbitals often changes a share by 10 to 60% of itself, and typically moves a centre by 0.1 eV, or by 0.3 for an early metal's d and 0.7 for a metal's p."}, "notes": ["Our DFT code projects the states on free atoms' orbitals, made orthogonal by Löwdin's method, and our own script averages over energy, so counts and shares are approximate.", "A shell's centre is the mean energy of the middle 80% of its filled states, over all its element's atoms, and its marks are the means around their 10% and 90% points. Its count includes its share of the bonds, so a formally empty shell has one too.", "Energies are from the valence-band top, and states are counted down to −12 eV, or −17 for Cr 3d and Se 4p. A shell may have gaps between its marks, so its centre is a mean and needn't be a level. Weight in a distant band can pull a mark far out, and the centre too.", "The shares of the highest filled and the lowest empty state are means over any states that are degenerate with them. Those within 0.3 eV can differ, since a flatter band nearby can outweigh that state.", "The rest of the states lies in shells that aren't named, such as most elements' outer s, or in no orbital, as between the atoms. Most metals' empty p shells aren't projected on, so their neighbours' counts and shares take in part of that weight.", "These states are calculated without spin–orbit coupling, which would split Se 4p.", "The remaining notes are on the crystal's structure and ground state.", "r²SCAN can choose the wrong magnetic order, or give one to a crystal that really has none."], "caution": "The crystal's structure or ground state is in some doubt; see the notes after the results.", "values": {"filled_shells": {"Mn 3d": {"electrons_per_atom": 5.3, "centre_eV": -3.63, "lower_mark_eV": -4.8, "upper_mark_eV": -2.2}, "Cr 3d": {"electrons_per_atom": 4.7, "centre_eV": -2.22, "lower_mark_eV": -4.7, "upper_mark_eV": -1.0}, "Se 4p": {"electrons_per_atom": 4.7, "centre_eV": -2.82, "lower_mark_eV": -4.7, "upper_mark_eV": -1.0}}, "shares_within_0.3_eV_of_the_valence_band_top_percent": {"Se 4p": 89, "Cr 3d": 8, "Mn 3d": 1, "the rest": 2}, "shares_within_0.3_eV_of_the_conduction_band_bottom_percent": {"Se 4p": 58, "Mn 3d": 25, "Cr 3d": 8, "the rest": 9}, "shares_of_the_highest_filled_state_percent": {"Se 4p": 98, "the rest": 2}, "shares_of_the_lowest_empty_state_percent": {"Se 4p": 47, "Mn 3d": 25, "Cr 3d": 13, "the rest": 15}, "other_spins_edge_below_the_valence_band_top_eV": 0.14, "other_spins_edge_above_the_conduction_band_bottom_eV": 0.9, "top_and_bottom_have_opposite_spins": false}, "structure": {"cell": {"a": 6.389, "b": 11.05, "c": 7.239, "beta": 106.98}, "sites": [["Na", "4g", 0, 0.1656, 0], ["Mn", "2c", 0, 0, 0.5], ["Cr", "4h", 0, 0.3323, 0.5], ["Se", "4i", 0.2633, 0, 0.3011], ["Se", "8j", 0.2307, 0.1645, 0.6985]], "relaxed_in": "r²SCAN", "starting_structure": "a calculated one, made by putting other elements into a structure from the Materials Project or the Crystallography Open Database and relaxing it with the learned potential PET-OMat"}, "ground_state": {"method": "r²SCAN", "program": "our DFT code", "energy_above_hull_meV_per_atom": 3, "magnetic_order": "ferromagnetic", "kind_of_order_is_decided_in_this_method": false}, "notes_on_the_results": {"notes": ["The remaining notes are on the crystal's structure and ground state.", "The magnetic order is undecided, since the lowest states are too close to rank with confidence.", "The gap depends on the order: in r²SCAN and on the same k-points, another state, with opposed spins and no net moment, has a gap that is 0.14 eV wider.", "Calculated moments can open a gap as narrow as this crystal's in one that is really a metal, as r²SCAN's do in TaSe₂, though a real gap may also be wider."]}, "run_times": {"this_property": ["Our DFT code, r²SCAN single point with density of states (11 atoms, 180 k-points, 968-point k-mesh for the density of states, spin-polarised): 2.5 min on 16 vCPUs (Intel Xeon)."]}}